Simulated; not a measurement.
{"formula": "CaNi9Zn2", "space_group": "P4/mbm", "property": "magnetic ground state among collinear orders", "method": {"name": "r²SCAN", "program": "dft", "known_error": "On metals of V to Ni other than oxides and halides in our tests, it told rightly whether a magnet has a net moment or is an antiferromagnet in 82 of 96, made strong magnets' net moments 14% too large on average, and gave moments to 13 of 22 that have no magnetic order. Its competing phases and elements may have used any of our builds. Put on one zero, their energies agreed within 0.13 meV per atom in nine of ten, but about one magnetic run in fifty ended in another state."}, "notes": ["The moments are spins alone, and a site's is that within a sphere whose radius is about 0.4 of its atom's shortest bond.", "A label such as Ni1 counts that element's sites, in the structure's order.", "Moments that are too large can reverse the polarisation's sign, as they do in iron.", "In our tests r²SCAN made most magnetic metals' net moments too large, a few by over half. A weak moment can be several times too large, and even a large one may not be real."], "caution": "Some of these results are doubtful; see the notes after them.", "values": {"magnetic_order": "ferromagnetic", "kind_of_order_is_decided_in_this_method": true, "net_moment_μB_per_formula_unit": 5.07, "magnetisation_T": 0.39, "site_moments_μB": {"Ca": -0.05, "Ni1": 0.59, "Ni2": 0.71, "Ni3": 0.59}, "spin_polarisation_at_fermi_level_percent": -45, "list_of_orders": [{"order": "parallel spins", "energy_meV_per_magnetic_atom": 0}, {"order": "spins opposed in all of the Ni3–Ni3 pairs at 2.26 Å, none of the Ni2–Ni3 pairs at 2.40 Å and none of the Ni2–Ni2 pairs at 2.51 Å", "energy_meV_per_magnetic_atom": 13.8}, {"order": "spins opposed in 2/3 of the Ni2–Ni2 pairs at 2.51 Å (0.5 μB on only 5/9 of the Ni)", "energy_meV_per_magnetic_atom": 50}]}, "structure": {"cell": {"a": 8.009, "c": 4.679}, "sites": [["Ca", "2a", 0, 0, 0], ["Ni", "2c", 0, 0.5, 0.5], ["Ni", "8j", 0.0658, 0.2117, 0.5], ["Ni", "8k", 0.1779, 0.6779, 0.2417], ["Zn", "4g", 0.3819, 0.8819, 0]], "relaxed_in": "r²SCAN", "starting_structure": "a calculated one from the Alexandria database"}, "ground_state": {"method": "r²SCAN", "program": "dft", "energy_above_hull_meV_per_atom": 6}, "notes_on_the_results": {"notes": ["By their coarse meshes of k-points, the list's energies can be several meV off.", "The polarisation is averaged over about 0.1 eV, and is negative since it favours the minority spin.", "This is the lowest state found from 16 collinear starts. The list's distances and energies, per Ni, are from rougher runs with fewer k-points, on the structure relaxed from parallel spins. With the two compared states relaxed and with the full k-points, the best other state lies 11.8 meV per Ni higher. The list leaves out further states, from +53 up."]}}